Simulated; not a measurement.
{"formula": "Cd2Sn2As3P", "space_group": "C2", "property": "electronic permittivity and Born charges", "method": {"name": "HSE06 perturbation theory, with the ions held, on the structure from r²SCAN+rVV10", "program": "dft", "known_error": "In our tests of HSE06 on 19 crystals without moments, the electronic permittivity was typically 2% from the measured one, and at worst 35% too low."}, "notes": ["The structure's stability wasn't tested in HSE06.", "The remaining notes are on the crystal's structure and ground state.", "The ground state's two gaps alone don't show whether spin–orbit coupling has inverted the bands."], "caution": "Some of these results are doubtful; see the notes after them.", "values": {"electronic_permittivity": null, "refractive_index": null, "principal_refractive_indices": null, "birefringence": null, "reflectance_below_the_gap": null, "electronic_polarisability_Å3_per_formula_unit": null, "electronic_permittivity_tensor": null, "born_charges_e": null}, "structure": {"cell": {"a": 13.291, "b": 6.078, "c": 6.043, "beta": 116.79}, "sites": [["Cd", "4c", 0.1204, 0, 0.8606], ["Sn", "4c", 0.1243, 0.4886, 0.3774], ["As", "2a", 0, 0.7381, 0], ["As", "4c", 0.2502, 0.7404, 0.7494], ["P", "2b", 0, 0.2542, 0.5]], "relaxed_in": "r²SCAN+rVV10", "starting_structure": "a calculated one from the Open Quantum Materials Database"}, "ground_state": {"method": "r²SCAN+rVV10", "program": "dft", "energy_above_hull_meV_per_atom": 2, "magnetic_order": "none"}, "notes_on_the_results": {"notes": ["The numbers that follow are only as calculated, and are too unsure to count as results. The response to a field didn't converge with the k-points of our usual mesh, and no finer one was run.", "Electronic permittivity ε∞, with the ions held: 10.63 along b, and from 10.65 to 11.31 in the plane of a and c, with a mean of 10.87. Well below the gap and above the vibrations, the mean gives a refractive index of 3.297, and the birefringence is 0.103.", "Born charges in e, as means over directions: Cd +2.22, Sn +2.43, As1 −2.18, As2 −2.21, P −2.70.", "Where the gap without exact exchange is narrow or closed, as it is here, HSE06's electronic permittivity can be far off.", "Spin–orbit coupling may invert the bands, and these values, which leave it out, could then be far off.", "The remaining notes are on the crystal's structure and ground state.", "In r²SCAN+rVV10, a gap as narrow as this crystal's is often half the real one, or less."]}, "run_times": {"this_property": ["HSE06 single point (8 atoms, 36 k-points): 1.8 min on 16 vCPUs (AMD EPYC).", "HSE06 DFPT permittivity and Born charges with their ground state (8 atoms, 36 k-points): 23 min on 16 vCPUs (AMD EPYC).", "Together these used 6.5 vCPU-hours."]}}